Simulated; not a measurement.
{"formula": "YZr3Al8", "space_group": "P3m1", "property": "orbital make-up of the electronic states", "method": {"name": "r²SCAN, with Löwdin's projections of the states", "program": "our DFT code", "known_error": "In our tests on 61 crystals, our DFT code and VASP agreed within 0.05 eV on a centre and 1 point on a share nine times in ten, but another choice of orbitals often changes a share by 10 to 60% of itself, and typically moves a centre by 0.1 eV, or by 0.3 for an early metal's d and 0.7 for a metal's p."}, "notes": ["Our DFT code projects the states on free atoms' orbitals, made orthogonal by Löwdin's method, and our own script averages over energy, so counts and shares are approximate.", "A shell's centre is the mean energy of the middle 80% of its filled states, over all its element's atoms, and its marks are the means around their 10% and 90% points. Its count includes its share of the bonds, so a formally empty shell has one too.", "Energies are from the Fermi level, and states are counted down to −17 eV. A shell may have gaps between its marks, so its centre is a mean and needn't be a level. Weight in a distant band can pull a mark far out, and the centre too.", "Densities of states are of both spins, and are converged to about 5%, except beside narrow peaks and in dips. Those at the Fermi level are averaged over about 0.1 eV, so beside a steep edge they take in its tail.", "The rest of the states lies in shells that aren't named, such as most elements' outer s, or in no orbital, as between the atoms. Most metals' empty p shells aren't projected on, so their neighbours' counts and shares take in part of that weight.", "The d shell of Y is wide enough to take in part of the neighbours' states, so its weight in the filled states and at the Fermi level can be too high."], "values": {"filled_shells": {"Y 4d": {"electrons_per_atom": 2.3, "centre_eV": -2.01, "lower_mark_eV": -5.7, "upper_mark_eV": -0.4}, "Zr 4d": {"electrons_per_atom": 3.2, "centre_eV": -1.65, "lower_mark_eV": -4.7, "upper_mark_eV": -0.3}, "Al 3p": {"electrons_per_atom": 2.3, "centre_eV": -3.52, "lower_mark_eV": -7.5, "upper_mark_eV": -1.0}}, "states_at_the_fermi_level_per_eV_per_atom": 0.4, "mean_states_per_eV_per_atom_in_ranges_from_the_fermi_level": {"−1.5 to 0 eV": 0.58, "−0.3 to 0 eV": 0.39, "0 to 0.3 eV": 0.33, "0 to 1.5 eV": 0.47}, "shares_at_the_fermi_level_percent": {"Zr 4d": 63, "Al 3p": 14, "Y 4d": 14, "the rest": 10}, "states_at_the_fermi_level_per_eV_per_atom_of_its_element": {"Y 4d": 0.65, "Zr 4d": 1.01, "Al 3p": 0.084}}, "structure": {"cell": {"a": 5.33, "c": 8.876}, "sites": [["Y", "1a", 0, 0, 0], ["Zr", "1a", 0, 0, 0.3714], ["Zr", "1b", "1/3", "2/3", 0.5001], ["Zr", "1b", "1/3", "2/3", 0.8615], ["Al", "1c", "2/3", "1/3", 0.4359], ["Al", "1c", "2/3", "1/3", 0.9333], ["Al", "3d", 0.4962, 0.5038, 0.1907], ["Al", "3d", 0.8369, 0.1631, 0.6801]], "relaxed_in": "r²SCAN", "starting_structure": "a calculated one from the Alexandria database"}, "ground_state": {"method": "r²SCAN", "program": "our DFT code", "energy_above_hull_meV_per_atom": 24, "magnetic_order": "none"}, "notes_on_the_results": {"notes": ["Within 1.5 eV of the Fermi level the density of states, per eV and atom and averaged over about 0.1 eV, is highest (0.74) at −0.80 eV. Within 1.5 eV of the Fermi level it is lowest (0.28) at +0.25 eV."]}, "run_times": {"this_property": ["Our DFT code, r²SCAN single point with density of states (12 atoms, 256 k-points, 1,568-point k-mesh for the density of states): 25 s on 16 vCPUs (AMD EPYC)."]}}